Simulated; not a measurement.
{"fragment": "IrCp(CO)2", "formula": "IrC7H5O2", "covered_by": "O*, 8 in the cell, or 5.0 a nm²", "abbreviations": {"Cp": "cyclopentadienyl, C5H5"}, "face": "Ir(111)", "about": "Part of a network of reactions for the thermal atomic layer deposition of Ir on itself. The slab was cut from the crystal at rev-vdW-DF2's lattice (a = 3.859 Å), and is 11.1 Å thick, with its lowest 67% of atoms held. In rev-vdW-DF2's tests of this slab with Cl, CO and an adatom, a finer k-mesh than the energies' moved an energy of adsorption by up to 0.02 eV (1.0%), a wider cell (where the site was the same) by 0.05 eV (2.3%), and more held layers by 0.06 eV (2.9%), where the percentages are of those energies' mean size.", "method": "Plane-wave PAW DFT in our DFT code. rev-vdW-DF2 made the structures and vibrations, from starts that learned potentials proposed, and r²SCAN+rVV10, optB88-vdW and RPBE are single points on those structures. optB88-vdW is close kin to rev-vdW-DF2, so their agreement shows little. RPBE has no dispersion, so it binds large fragments too weakly, to the slab and to each other. A star marks what is adsorbed. Energies are electronic, with no zero-point energy unless they say so. PET-MAD ran with D3 dispersion. The slab is Ir150, with its lowest 100 atoms held, in a cell of 1.61 nm² by 30 Å, with a dipole correction. Its k-mesh is 2×2 shifted for structures and 3×3 shifted for energies, which are extrapolated from a Gaussian smearing of 0.2 eV. Each energy had a search for lower electronic states. rev-vdW-DF2's also tested for a magnet, and the other methods have spin only where it found one. In a bond or a structure the slab's atoms are marked (s) and the layer's (l), and z is from the slab's highest atom under the layer alone. Atoms count as bonded within 1.22 times the sum of their covalent radii plus 0.1 Å, and hollows of different stacking aren't told apart. Wavenumbers are with the slab held still, so by the reduced mass the stretch of a bond to one of its atoms is too low, by up to about half where that atom is much the lighter. The layer is held still too, so the stretch of a heavy atom's bond to one of its light atoms can be several times too low. The layer's copies are spectators, and whatever the equation names is added to them. Every structure has that same count, which stay whole on the slab but are arranged anew, and its energy is taken against the layer alone, as its own search arranged it, which needn't be the lowest way. What is added can squeeze the spectators into the rest of a small cell, which can cost more than on a wide face at this coverage. Only a metal atom that is added, bare or in a complex, may bond to spectators, and not if one of its ligands is their like. Any other bond to one counts as another species, and so as another step. Whether such a layer would form, or last at a process's temperature, isn't tested here.", "the_layer_alone_in_rev-vdW-DF2": {"copies_by_their_bonds": {"O to 3 Ir": 8}}, "known_errors": ["Against 9 binding energies of H, O and small molecules on Ru, Rh and Ir, derived from measurements, the mean absolute error was 0.33 eV (29% of the mean size) in rev-vdW-DF2, 0.49 (43%) in r²SCAN+rVV10, 0.33 (29%) in optB88-vdW and 0.29 (25%) in RPBE. In rev-vdW-DF2, all of them were too strong. RPBE's error is mostly that of NH₃ and two alkanes, which it binds too weakly or not at all. In rev-vdW-DF2, 7 differences between them of over 0.2 eV (0.61 on average) were 25% off, and 100% had the right sign. So rev-vdW-DF2 missed our pass mark (0.2 eV and 25%, with differences under 50% off and 85% right in sign). Trends between faces are barely tested. No measured case had a halogen, a precursor or a large ligand, or was on Mo or a compound.", "In all 26 whole reactions that were checked against tabulated enthalpies (of metal halides, carbonyls and RuO₄), all four methods put the way from the gaseous precursor to the film too far uphill, by a mean 1.6 to 1.9 eV a molecule (47% to 57% of the mean size). Their spread doesn't show this error, and how it's shared among the steps is unknown.", "That check is of clean faces. Among spectators only two values were checked, water's binding among O on Ru and CO's barrier to burning among O on Rh (with 0.44 of a layer, against the measured 0.5), and the mean absolute error was 0.18 eV (20% of the mean size) in rev-vdW-DF2, 0.33 (37%) in r²SCAN+rVV10, 0.18 (21%) in optB88-vdW and 0.27 (30%) in RPBE. These are too few for a pass.", "A lower arrangement may exist. A fragment that is no step's reactant has seldom had such a start.", "Of 161 random states and tops on covered faces, a search twice as long from another seed found one lower by over 0.1 eV for 29 (18%), by 1.12 eV at most, and only a higher one for 25. It found one for 1 of the 2 that had none.", "In 14 random cases with no spin in the narrower cells, VASP's r²SCAN+rVV10 gave the saddles' heights over their two ends within 0.008 eV of this program's on average (1.0% of their mean size), and 0.04 eV at worst."], "search": "The learned potential PET-MAD relaxed 56 starts, and then 64 changes to the lowest. The starts brought the free molecule down onto the layer or into a hole in it, or took its poses from the clean face, so a lower form may lie behind a barrier. Another learned potential relaxed the lowest again. DFT relaxed 5 of the proposed structures.", "reaction": "IrCp(CO)2(g) → IrCp(CO)2*", "its_energy_eV": {"covered": {"rev-vdW-DF2": -2.85, "r²SCAN+rVV10": -3.48, "optB88-vdW": -2.75, "RPBE": -0.42, "range": "3.06 eV, 129% of their mean size (0.73 eV without RPBE)", "signs": "agree"}, "clean": {"rev-vdW-DF2": -3.55, "r²SCAN+rVV10": -4.08, "optB88-vdW": -3.45, "RPBE": -1.36}}, "rise_from_the_clean_face_eV": {"rev-vdW-DF2": 0.7, "r²SCAN+rVV10": 0.6, "optB88-vdW": 0.7, "RPBE": 0.94, "range": "0.34 eV, 46% of their mean size (0.10 eV without RPBE)", "signs": "agree"}, "entrance": "PET-MAD pressed the molecule through the layer onto the slab and lifted it off in several ways, and DFT relaxed only the highest point of the lowest one or two, with the height of its centre held and springs that keep its bonds from stretching far, which can raise it. A point whose layer then moved by over 0.8 Å is passed over, so the easiest way in may be lower. It lay 3.2 Å from the slab, and at -0.46 eV against the free molecule in rev-vdW-DF2. So no clear barrier over the gas was seen, but the potential may hide one further in.", "in_rev-vdW-DF2": {"bonded": "Ir to 3 Ir; C to 1 Ir (×5)", "bonded_on_the_clean_face": "Ir to 3 Ir; C to 1 Ir (×5)", "bonds_to_the_slab_Å": {"Ir1–Ir(s)": [2.57, 2.59, 2.83], "C2–Ir(s)": [2.17], "C4–Ir(s)": [2.21], "C6–Ir(s)": [2.24], "C10–Ir(s)": [2.16], "C14–Ir(s)": [2.0]}, "own_bonds_Å": {"C2–C4": 1.49, "C4–C6": 1.43, "Ir1–C8": 2.14, "C6–C8": 1.51, "C2–C10": 1.52, "C8–C10": 1.52, "Ir1–C12": 1.87, "C12–O13": 1.16, "Ir1–C14": 2.09, "C14–O15": 1.18}, "bader_charge_e": -0.07, "bader_charges_e": {"Ir1": 0.41, "C2": -0.09, "C4": -0.09, "C6": -0.07, "C8": -0.1, "C10": -0.09, "C12": 0.95, "O13": -1.09, "C14": 0.84, "O15": -1.06}, "work_function_eV": {"the_layer_alone": 6.11, "with_it": 5.61}, "wavenumbers_cm-1": "49 59 62 82 91 149 168 214 232 244 319 388 409 415 429 439 453 490 511 593 616 723 743 848 866 882 906 937 958 962 991 1026 1045 1162 1209 1214 1298 1313 1829 1995 2881 2985 3032 3052 3087", "to_the_nearest_spectators_Å": ["H7–O(l) 2.74", "C14–O(l) 3.14", "H3–O(l) 3.26"], "structure_Å": "Ir1 0.00 0.00 2.00; C2 4.25 0.99 1.96; H3 4.94 1.58 2.58; C4 4.30 -0.49 2.07; H5 5.21 -1.02 2.38; C6 2.98 -1.03 2.22; H7 2.82 -2.04 2.60; C8 2.05 0.11 2.60; H9 2.00 0.15 3.71; C10 2.77 1.32 2.03; H11 2.52 2.29 2.49; C12 -0.53 1.17 3.36; O13 -0.84 1.98 4.13; C14 -1.72 -1.19 2.09; O15 -2.24 -1.71 3.00; Ir(s) -1.82 -1.04 0.09; Ir(s) 0.90 -1.10 -0.17; Ir(s) -0.46 1.32 -0.15; Ir(s) 4.91 1.28 -0.08; Ir(s) 3.59 -1.09 0.07; Ir(s) 2.24 1.35 -0.06; O(l) 3.68 -4.24 1.21; O(l) -1.93 -4.18 1.17; O(l) 7.61 2.90 1.26"}, "doubts": ["Some of these results are doubtful; see the notes after them."], "notes_on_the_results": {"doubts": ["IrCp(CO)2* has a ring that lies on the surface, and holds its Ir by only one carbon, so it's well on the way to splitting.", "IrCp(CO)2* on the clean face has a ring that lies on the slab, and holds its Ir by only one carbon, so it's well on the way to splitting."]}, "run_times": ["a search for a fragment's layers with the learned potential PET-MAD (179 atoms): 2,130 s on 16 vCPUs (AMD EPYC).", "anneals by molecular dynamics, and relaxations with a learned potential, and not DFT (158 atoms): 141 s on one shared H100.", "relaxations with a learned potential, and not DFT, 2 runs (158 to 173 atoms): 1 to 2 s each on one shared H100.", "rev-vdW-DF2 relaxation of a slab in our DFT code, 9 runs (158 to 173 atoms): 162 to 1,561 s each on 16 vCPUs (AMD EPYC, Intel Xeon).", "a run of our DFT code that needed more memory, 5 runs (158 to 173 atoms): 204 to 581 s each on 16 vCPUs (AMD EPYC, Intel Xeon).", "rev-vdW-DF2 single point on a slab in our DFT code, with a search for lower electronic states, 5 runs (158 to 173 atoms): 683 to 1,374 s each on 32 vCPUs (AMD EPYC, Intel Xeon).", "a search for a fragment's poses with the learned potential PET-MAD (165 atoms): 2,507 s on 16 vCPUs (AMD EPYC).", "a search for a fragment's poses among spectators with the learned potential PET-MAD (173 atoms): 2,283 s on 16 vCPUs (Intel Xeon).", "r²SCAN+rVV10 single point on a slab in our DFT code, with a search for lower electronic states, 4 runs (158 to 173 atoms): 733 to 920 s each on 16 vCPUs (AMD EPYC, Intel Xeon).", "optB88-vdW single point on a slab in our DFT code, with a search for lower electronic states, 4 runs (158 to 173 atoms): 217 to 376 s each on 16 vCPUs (AMD EPYC, Intel Xeon).", "RPBE single point on a slab in our DFT code, with a search for lower electronic states, 4 runs (158 to 173 atoms): 166 to 363 s each on 16 vCPUs (AMD EPYC, Intel Xeon).", "rev-vdW-DF2 single point on a slab in our DFT code, with a search for lower electronic states, 2 runs (158 atoms): 92 to 134 s each on 16 vCPUs (AMD EPYC).", "rev-vdW-DF2 force constants of an adsorbate by finite differences in our DFT code, 3 runs (173 atoms): 2,161 to 3,293 s each on 16 vCPUs (AMD EPYC, Intel Xeon).", "rev-vdW-DF2 relaxation with a molecule's height held in our DFT code, with the learned potential PET-MAD choosing the steps, 2 runs (173 atoms): 1,161 to 1,607 s each on 16 vCPUs (Intel Xeon)."]}